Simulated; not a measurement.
{"formula": "La2CuGa", "space_group": "Pmmn", "property": "electric field gradients and quadrupole couplings", "method": {"name": "r²SCAN", "program": "dft", "known_error": "In our tests on 74 crystals, 83 quadrupole couplings of various elements lay typically 10% from the measured ones, and within 25% four times in five, though small ones can be far off."}, "notes": ["The gradients are for atoms at rest. Vzz is the tensor's principal value of largest size. A coupling is the size of eQVzz/h, for the isotope's tabulated quadrupole moment Q (Stone, IAEA, INDC(NDS)-0833, 2021)."], "caution": "Some of these results are doubtful; see the notes after them.", "values": {"sites": {"La": {"Vzz_1e21_V_per_m2": -5.07, "asymmetry": 0.53, "isotope": "139La", "quadrupole_coupling_size_MHz": 25.3, "highest_NQR_line_MHz": 5.25}, "Cu": {"Vzz_1e21_V_per_m2": 3.54, "asymmetry": 0.22, "Vzz_axis": "along b", "isotope": "63Cu", "quadrupole_coupling_size_MHz": 18.9, "highest_NQR_line_MHz": 9.5}, "Ga": {"Vzz_1e21_V_per_m2": -1.8, "asymmetry": 0.2, "isotope": "69Ga", "quadrupole_coupling_size_MHz": 7.43, "highest_NQR_line_MHz": 3.74}}}, "structure": {"origin_choice": 2, "cell": {"a": 4.725, "b": 7.572, "c": 5.557}, "sites": [["La", "4e", 0.25, 0.5179, 0.2092], ["Cu", "2a", 0.25, 0.25, 0.6093], ["Ga", "2b", 0.25, 0.75, 0.6819]], "relaxed_in": "r²SCAN", "starting_structure": "a calculated one from the Alexandria database"}, "ground_state": {"method": "r²SCAN", "program": "dft", "energy_above_hull_meV_per_atom": 42, "magnetic_order": "none"}, "notes_on_the_results": {"notes": ["By Löwdin's projections, Cu's d orbitals hold 9.68 electrons, and dxy + dx²−y² − (dxz + dyz)/2 − dz² is −0.02, with z along the axis of Vzz. These counts move charge from anions to cations, so they compare only between sites with like neighbours, and to about 0.03 electron. A positive imbalance makes Vzz more positive, but uneven p orbitals, which aren't counted, often outweigh it.", "At La and Ga, a coarser mesh of k-points may change the gradient by up to a quarter, or by 0.04 × 10²¹ V/m² where it is small.", "The remaining notes are on the crystal's structure and ground state.", "Learned potentials relaxed some other structures of this formula and put them higher, and DFT didn't calculate them, so one may still be lower."]}, "run_times": {"this_property": ["r²SCAN single point with electric field gradients, 2 runs (8 atoms): 15 s (972 k-points) and 25 s (2,002 k-points) on 16 vCPUs (AMD EPYC).", "r²SCAN single point (8 atoms, 448 k-points): 46 s on 4 vCPUs (AMD EPYC).", "Together these used 14 vCPU-minutes."]}}